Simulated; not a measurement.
{"formula": "RuP3O9", "space_group": "P-1", "property": "infrared spectrum", "method": {"name": "r²SCAN, from the harmonic vibrations at Γ and the Born charges, with those charges from Berry phases, and with the electronic permittivity in HSE06", "program": "dft", "known_error": "In our tests of r²SCAN on 200 measured infrared and Raman lines of 41 crystals, half of the frequencies were within 1.6% and nine in ten within 7%, soft ones worst, but no intensity was compared with a measurement; none of those tests was on a magnet."}, "notes": ["In our tests HSE06's electronic permittivity was 5% below the measured one in MnO, and 7 to 25% below PBEsol+U's in four oxides.", "By symmetry, the optical modes are 36Ag, seen in Raman spectra alone; and 39Au, seen in infrared spectra alone.", "Only a few kinds of bond are examined in naming a mode's motion, so it may also stretch others.", "The lines are at their harmonic, transverse frequencies. Stability away from Γ wasn't calculated. Intensities are areas, averaged over directions and for a mole of the formula as it's written. A relative one has the largest as 100, and is null where symmetry forbids the line. Only the main shares of the kinetic energy are given.", "The remaining notes are on the crystal's structure and ground state.", "r²SCAN can choose the wrong magnetic order, or give one to a crystal that really has none."], "caution": "Some of these results are doubtful; see the notes after them.", "structure": {"cell": {"a": 5.049, "b": 7.046, "c": 10.404, "alpha": 98.75, "beta": 92.12, "gamma": 91.81}, "sites": [["Ru", "1a", 0, 0, 0], ["Ru", "1g", 0, 0.5, 0.5], ["P", "2i", 0.2417, 0.3059, 0.2316], ["P", "2i", 0.473, 0.0498, 0.8214], ["P", "2i", 0.4982, 0.3372, 0.642], ["O", "2i", 0.0915, 0.2943, 0.3519], ["O", "2i", 0.0887, 0.2635, 0.1038], ["O", "2i", 0.1837, 0.077, 0.8447], ["O", "2i", 0.2048, 0.363, 0.6274], ["O", "2i", 0.3343, 0.8767, 0.0693], ["O", "2i", 0.339, 0.6623, 0.4744], ["O", "2i", 0.383, 0.5112, 0.2371], ["O", "2i", 0.4608, 0.859, 0.3052], ["O", "2i", 0.4888, 0.1709, 0.2319]], "relaxed_in": "r²SCAN", "starting_structure": "a calculated one from the Materials Project"}, "values": {"infrared_active_lines": 39, "strongest_line_cm-1": 918, "its_intensity_km_per_mol": 1931, "total_intensity_km_per_mol": 11883, "highest_polar_longitudinal_frequency_cm-1": 1285, "lines": [{"frequency_cm-1": 73, "symmetry": "Ag", "relative_intensity": null, "raman_active": true, "kinetic_energy": "O 65%, P 35%"}, {"frequency_cm-1": 104, "symmetry": "Au", "relative_intensity": 0, "raman_active": false, "kinetic_energy": "O 45%, Ru 37%, P 18%"}, {"frequency_cm-1": 112, "symmetry": "Ag", "relative_intensity": null, "raman_active": true, "kinetic_energy": "O 90%"}, {"frequency_cm-1": 122, "symmetry": "Ag", "relative_intensity": null, "raman_active": true, "kinetic_energy": "O 67%, P 33%"}, {"frequency_cm-1": 126, "symmetry": "Au", "relative_intensity": 0, "raman_active": false, "kinetic_energy": "O 61%, Ru 23%, P 16%"}, {"frequency_cm-1": 137, "symmetry": "Ag", "relative_intensity": null, "raman_active": true, "kinetic_energy": "O 66%, P 34%"}, {"frequency_cm-1": 140, "symmetry": "Au", "relative_intensity": 0, "raman_active": false, "kinetic_energy": "Ru 55%, O 39%"}, {"frequency_cm-1": 163, "symmetry": "Ag", "relative_intensity": null, "raman_active": true, "kinetic_energy": "O 75%, P 25%"}, {"frequency_cm-1": 164, "symmetry": "Au", "relative_intensity": 0, "raman_active": false, "kinetic_energy": "O 90%"}, {"frequency_cm-1": 175, "symmetry": "Au", "relative_intensity": 0, "raman_active": false, "kinetic_energy": "O 64%, P 18%, Ru 18%"}, {"frequency_cm-1": 178, "symmetry": "Ag", "relative_intensity": null, "raman_active": true, "kinetic_energy": "O 83%, P 17%"}, {"frequency_cm-1": 188, "symmetry": "Au", "relative_intensity": 0, "raman_active": false, "kinetic_energy": "O 61%, Ru 32%"}, {"frequency_cm-1": 194, "symmetry": "Au", "relative_intensity": 0, "raman_active": false, "kinetic_energy": "O 65%, Ru 24%"}, {"frequency_cm-1": 210, "symmetry": "Au", "relative_intensity": 0, "raman_active": false, "kinetic_energy": "O 64%, Ru 23%"}, {"frequency_cm-1": 216, "symmetry": "Ag", "relative_intensity": null, "raman_active": true, "kinetic_energy": "O 80%, P 20%"}, {"frequency_cm-1": 239, "symmetry": "Au", "relative_intensity": 0, "raman_active": false, "kinetic_energy": "Ru 48%, O 43%"}, {"frequency_cm-1": 247, "symmetry": "Ag", "relative_intensity": null, "raman_active": true, "kinetic_energy": "O 80%, P 20%"}, {"frequency_cm-1": 259, "symmetry": "Au", "relative_intensity": 1, "raman_active": false, "kinetic_energy": "O 67%, Ru 30%"}, {"frequency_cm-1": 268, "symmetry": "Ag", "relative_intensity": null, "raman_active": true, "kinetic_energy": "O 97%"}, {"frequency_cm-1": 273, "symmetry": "Au", "relative_intensity": 2, "raman_active": false, "kinetic_energy": "O 70%, Ru 22%"}, {"frequency_cm-1": 289, "symmetry": "Ag", "relative_intensity": null, "raman_active": true, "kinetic_energy": "O 76%, P 24%"}, {"frequency_cm-1": 300, "symmetry": "Ag", "relative_intensity": null, "raman_active": true, "kinetic_energy": "O 85%"}, {"frequency_cm-1": 312, "symmetry": "Au", "relative_intensity": 9, "raman_active": false, "kinetic_energy": "O 54%, Ru 35%"}, {"frequency_cm-1": 327, "symmetry": "Au", "relative_intensity": 10, "raman_active": false, "kinetic_energy": "O 70%, Ru 20%"}, {"frequency_cm-1": 331, "symmetry": "Ag", "relative_intensity": null, "raman_active": true, "kinetic_energy": "O 85%"}, {"frequency_cm-1": 341, "symmetry": "Au", "relative_intensity": 6, "raman_active": false, "kinetic_energy": "O 50%, P 28%, Ru 22%"}, {"frequency_cm-1": 353, "symmetry": "Au", "relative_intensity": 2, "raman_active": false, "kinetic_energy": "O 68%, P 19%"}, {"frequency_cm-1": 357, "symmetry": "Ag", "relative_intensity": null, "raman_active": true, "kinetic_energy": "O 84%, P 16%"}, {"frequency_cm-1": 375, "symmetry": "Ag", "relative_intensity": null, "raman_active": true, "kinetic_energy": "O 93%"}, {"frequency_cm-1": 388, "symmetry": "Au", "relative_intensity": 1, "raman_active": false, "kinetic_energy": "O 82%"}, {"frequency_cm-1": 397, "symmetry": "Ag", "relative_intensity": null, "raman_active": true, "kinetic_energy": "O 92%"}, {"frequency_cm-1": 399, "symmetry": "Au", "relative_intensity": 2, "raman_active": false, "kinetic_energy": "O 72%, P 18%"}, {"frequency_cm-1": 409, "symmetry": "Au", "relative_intensity": 0, "raman_active": false, "kinetic_energy": "O 70%"}, {"frequency_cm-1": 424, "symmetry": "Ag", "relative_intensity": null, "raman_active": true, "kinetic_energy": "O 87%"}, {"frequency_cm-1": 449, "symmetry": "Au", "relative_intensity": 2, "raman_active": false, "kinetic_energy": "O 72%"}, {"frequency_cm-1": 462, "symmetry": "Ag", "relative_intensity": null, "raman_active": true, "kinetic_energy": "O 67%, P 33%"}, {"frequency_cm-1": 464, "symmetry": "Au", "relative_intensity": 24, "raman_active": false, "kinetic_energy": "O 60%, P 35%"}, {"frequency_cm-1": 494, "symmetry": "Ag", "relative_intensity": null, "raman_active": true, "kinetic_energy": "O 66%, P 34%"}, {"frequency_cm-1": 494, "symmetry": "Au", "relative_intensity": 1, "raman_active": false, "kinetic_energy": "O 67%, P 25%"}, {"frequency_cm-1": 515, "symmetry": "Ag", "relative_intensity": null, "raman_active": true, "kinetic_energy": "O 84%, P 16%"}, {"frequency_cm-1": 525, "symmetry": "Au", "relative_intensity": 8, "raman_active": false, "kinetic_energy": "O 90%"}, {"frequency_cm-1": 527, "symmetry": "Ag", "relative_intensity": null, "raman_active": true, "kinetic_energy": "O 84%, P 16%"}, {"frequency_cm-1": 537, "symmetry": "Ag", "relative_intensity": null, "raman_active": true, "kinetic_energy": "O 78%, P 22%"}, {"frequency_cm-1": 540, "symmetry": "Au", "relative_intensity": 8, "raman_active": false, "kinetic_energy": "O 84%"}, {"frequency_cm-1": 547, "symmetry": "Ag", "relative_intensity": null, "raman_active": true, "kinetic_energy": "O 71%, P 29%"}, {"frequency_cm-1": 561, "symmetry": "Au", "relative_intensity": 17, "raman_active": false, "kinetic_energy": "O 65%, P 24%"}, {"frequency_cm-1": 574, "symmetry": "Au", "relative_intensity": 33, "raman_active": false, "kinetic_energy": "O 64%, P 27%"}, {"frequency_cm-1": 588, "symmetry": "Au", "relative_intensity": 14, "raman_active": false, "kinetic_energy": "O 76%, P 20%"}, {"frequency_cm-1": 599, "symmetry": "Ag", "relative_intensity": null, "raman_active": true, "kinetic_energy": "O 79%, P 21%"}, {"frequency_cm-1": 609, "symmetry": "Ag", "relative_intensity": null, "raman_active": true, "kinetic_energy": "O 82%, P 18%"}, {"frequency_cm-1": 623, "symmetry": "Au", "relative_intensity": 0, "raman_active": false, "kinetic_energy": "O 80%"}, {"frequency_cm-1": 687, "symmetry": "Au", "relative_intensity": 3, "raman_active": false, "kinetic_energy": "O 59%, P 40%"}, {"frequency_cm-1": 688, "symmetry": "Ag", "relative_intensity": null, "raman_active": true, "kinetic_energy": "O 60%, P 40%"}, {"frequency_cm-1": 753, "symmetry": "Au", "relative_intensity": 4, "raman_active": false, "kinetic_energy": "P 63%, O 37%"}, {"frequency_cm-1": 754, "symmetry": "Ag", "relative_intensity": null, "raman_active": true, "kinetic_energy": "P 65%, O 35%"}, {"frequency_cm-1": 777, "symmetry": "Au", "relative_intensity": 4, "raman_active": false, "kinetic_energy": "P 58%, O 41%"}, {"frequency_cm-1": 786, "symmetry": "Ag", "relative_intensity": null, "raman_active": true, "kinetic_energy": "P 57%, O 43%"}, {"frequency_cm-1": 918, "symmetry": "Ag", "relative_intensity": null, "raman_active": true, "kinetic_energy": "O 84%, P 16%", "motion": "stretches P–O"}, {"frequency_cm-1": 918, "symmetry": "Au", "relative_intensity": 100, "raman_active": false, "kinetic_energy": "O 84%, P 16%", "motion": "stretches P–O"}, {"frequency_cm-1": 1015, "symmetry": "Au", "relative_intensity": 75, "raman_active": false, "kinetic_energy": "O 71%, P 29%", "motion": "stretches P–O"}, {"frequency_cm-1": 1015, "symmetry": "Ag", "relative_intensity": null, "raman_active": true, "kinetic_energy": "O 73%, P 27%", "motion": "stretches P–O"}, {"frequency_cm-1": 1030, "symmetry": "Au", "relative_intensity": 87, "raman_active": false, "kinetic_energy": "O 70%, P 30%", "motion": "stretches P–O"}, {"frequency_cm-1": 1074, "symmetry": "Ag", "relative_intensity": null, "raman_active": true, "kinetic_energy": "O 80%, P 20%", "motion": "stretches P–O"}, {"frequency_cm-1": 1076, "symmetry": "Au", "relative_intensity": 0, "raman_active": false, "kinetic_energy": "O 89%", "motion": "stretches P–O"}, {"frequency_cm-1": 1078, "symmetry": "Ag", "relative_intensity": null, "raman_active": true, "kinetic_energy": "O 75%, P 25%", "motion": "stretches P–O"}, {"frequency_cm-1": 1091, "symmetry": "Au", "relative_intensity": 3, "raman_active": false, "kinetic_energy": "O 89%", "motion": "stretches P–O"}, {"frequency_cm-1": 1094, "symmetry": "Ag", "relative_intensity": null, "raman_active": true, "kinetic_energy": "O 90%", "motion": "stretches P–O"}, {"frequency_cm-1": 1121, "symmetry": "Au", "relative_intensity": 25, "raman_active": false, "kinetic_energy": "O 66%, P 34%", "motion": "stretches P–O"}, {"frequency_cm-1": 1150, "symmetry": "Ag", "relative_intensity": null, "raman_active": true, "kinetic_energy": "O 70%, P 30%", "motion": "stretches P–O"}, {"frequency_cm-1": 1154, "symmetry": "Au", "relative_intensity": 85, "raman_active": false, "kinetic_energy": "O 54%, P 46%", "motion": "stretches P–O"}, {"frequency_cm-1": 1171, "symmetry": "Au", "relative_intensity": 4, "raman_active": false, "kinetic_energy": "O 57%, P 43%", "motion": "stretches P–O"}, {"frequency_cm-1": 1187, "symmetry": "Au", "relative_intensity": 81, "raman_active": false, "kinetic_energy": "O 60%, P 40%", "motion": "stretches P–O"}, {"frequency_cm-1": 1193, "symmetry": "Ag", "relative_intensity": null, "raman_active": true, "kinetic_energy": "O 59%, P 41%", "motion": "stretches P–O"}, {"frequency_cm-1": 1208, "symmetry": "Ag", "relative_intensity": null, "raman_active": true, "kinetic_energy": "O 59%, P 41%", "motion": "stretches P–O"}, {"frequency_cm-1": 1258, "symmetry": "Ag", "relative_intensity": null, "raman_active": true, "kinetic_energy": "O 58%, P 42%", "motion": "stretches P–O"}]}, "ground_state": {"method": "r²SCAN", "program": "dft", "energy_above_hull_meV_per_atom": 0, "magnetic_order": "ferrimagnetic"}, "notes_on_the_results": {"notes": ["The second strongest line, at 1030 cm⁻¹, is 87% as strong as the strongest, so a small error could make them change places.", "The Born charges, as means over directions and each element's atoms, are 3.16 for Ru, 4.00 for P and −1.68 for O. A line's dipole needn't follow from the mean Born charges, since their principal values run from 1.94 to 4.12 for Ru, from 2.71 to 5.32 for P and from −4.10 to −0.69 for O.", "The remaining notes are on the crystal's structure and ground state.", "Its opposed Ru moments are equal, as in an antiferromagnet, and it counts as ferrimagnetic only because no symmetry relates their sites.", "Without a U, the gap in r²SCAN of a compound with moments on an open d shell can be several times too narrow.", "The ground state leaves out spin–orbit coupling, which is strong on Ru, and can change or remove the moments, and with them the order and any gap."]}, "run_times": {"this_property": ["r²SCAN finite-difference Γ-point phonons with their ground state (26 atoms, 72 k-points, spin-polarised): 53 min on 16 vCPUs (AMD EPYC).", "r²SCAN single point with Berry-phase polarisation, 79 runs (26 atoms, 192 k-points, spin-polarised): 3.6 to 7.0 min each on 16 vCPUs (AMD EPYC), summing to 7.1 h.", "HSE06 single point (26 atoms, 24 k-points, spin-polarised): 74 s on 16 vCPUs (AMD EPYC).", "HSE06 DFPT permittivity and Born charges with their ground state (26 atoms, 24 k-points, spin-polarised): 44 min on 32 vCPUs (AMD EPYC).", "Together these used 152 vCPU-hours."]}}